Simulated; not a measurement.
{"formula": "KAcSeS", "space_group": "R3m", "property": "relaxed structure and formation energy", "method": {"name": "r²SCAN+rVV10", "program": "dft", "known_error": "On compounds with a large volume per atom in our tests, it missed measured formation enthalpies by 0.06 eV per atom and volumes by 1.7% on average."}, "notes": ["A learned potential took the relaxation's first steps, and DFT finished it. No distortion of lower symmetry was looked for, except any that an order of spins or orbitals brings, so the crystal may be unstable against one.", "The values with spin–orbit coupling rest on a further run, with no atom moved. All the others leave it out.", "The hull is built from a list of measured and predicted phases of these elements, in the same method. Most of those were relaxed by a learned potential and then loosely by DFT, which in a few left the potential's cell as it was.", "The formation energy is relative to bcc K, fcc Ac, trigonal Se and orthorhombic S₈.", "Our list of phases has no other structure of this formula, so none was compared.", "Actinium has no stable isotope, so this crystal is radioactive.", "The gap in r²SCAN+rVV10 is typically 20 to 30% too narrow, by our tests.", "With spin–orbit coupling a gap in r²SCAN+rVV10 is usually too narrow, so it needn't be nearer the real one than the gap without."], "values": {"formation_energy_eV_per_atom": -2.141, "energy_above_hull_meV_per_atom": 3, "cohesive_energy_eV_per_atom": 4.78, "band_gap_eV": 2.93, "gap_is_direct": false, "least_direct_gap_eV": 3.13, "density_g_per_cm3": 4.85, "volume_Å3_per_atom": 32.29, "magnetic_order": "none", "formation_energy_with_spin_orbit_eV_per_atom": -2.139, "band_gap_with_spin_orbit_eV": 2.82, "least_direct_gap_with_spin_orbit_eV": 3.01, "dimensions_of_bonding": 3, "is_polar": true, "nearest_neighbours_Å": {"Ac–S": 3.01, "Ac–Se": 3.12, "K–S": 3.31}, "neighbours": {"K": "3 S at 3.31 Å and 3 Se at 3.32 Å [KS₃Se₃ octahedron, angles 85 to 95°]", "Ac": "3 S at 3.01 Å and 3 Se at 3.12 Å [AcS₃Se₃ octahedron, angles 86 to 96°]", "Se": "3 Ac at 3.12 Å and 3 K at 3.32 Å", "S": "3 Ac at 3.01 Å and 3 K at 3.31 Å"}, "lowest_mixture_of_other_formulas": [{"formula": "KAcS2", "space_group": "R-3m", "share_of_atoms": 0.5, "formation_energy_eV_per_atom": -2.193, "structure_is_by_analogy": true}, {"formula": "KAcSe2", "space_group": "R-3m", "share_of_atoms": 0.5, "formation_energy_eV_per_atom": -2.096, "structure_is_by_analogy": true}], "energy_above_that_mixture_meV_per_atom": 3}, "structure": {"cell": {"a": 4.48, "c": 22.297}, "sites": [["K", "3a", 0, 0, 0], ["Ac", "3a", 0, 0, 0.4951], ["Se", "3a", 0, 0, 0.2397], ["S", "3a", 0, 0, 0.7595]], "relaxed_in": "r²SCAN+rVV10", "before_relaxation": {"source": "a calculated one from the Alexandria database", "space_group": "R3m", "cell": {"a": 4.505, "c": 22.75}, "sites": [["K", "3a", 0, 0, 0], ["Ac", "3a", 0, 0, 0.4952], ["Se", "3a", 0, 0, 0.2385], ["S", "3a", 0, 0, 0.7614]]}}, "notes_on_the_results": {"notes": ["Through its 3 Se and 3 S, Ac shares edges with 6 Ac. That count leaves out K.", "No moments survive from a start with parallel spins.", "The band gap is indirect, from Γ to the zone-boundary point k = (0, 0.5, 1). The least direct gap lies at the zone-boundary point k = (0, 0.5, 1). Here k is in the reciprocal axes of the conventional cell."]}, "run_times": {"relaxation_and_ground_state": ["The learned potential PET-MAD, first guess at the structure, which DFT may not use (4 atoms): 15 s on 4 vCPUs (AMD EPYC).", "r²SCAN+rVV10 single point, 3 runs (4 atoms): from 21 s (49 k-points) to 37 s (75 k-points, spin-polarised) on 4 vCPUs (Intel Xeon), summing to 85 s.", "r²SCAN+rVV10 relaxation (4 atoms, 75 k-points, 5 steps): 69 s on 4 vCPUs (Intel Xeon).", "r²SCAN+rVV10 single point with band energies, 2 runs (4 atoms, 75 k-points): 25 s (bands at 8 k-points) and 36 s (bands at 69 k-points) on 4 vCPUs (Intel Xeon).", "r²SCAN+rVV10+SOC single point with band energies (4 atoms, 49 k-points, bands at 10 k-points): 52 s on 4 vCPUs (Intel Xeon).", "r²SCAN+rVV10+SOC single point with band energies (4 atoms, 49 k-points, with a search for the band edges over many further k-points): 39 s on 16 vCPUs (Intel Xeon).", "Together these used 29 vCPU-minutes."]}}